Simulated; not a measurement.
{"formula": "Na2CdGe2Se6", "space_group": "Cc", "property": "the gap in a hybrid made for molecules, with unscreened exchange at long range", "method": {"name": "a long-range corrected hybrid, starting from the crystal as relaxed in r²SCAN+rVV10", "program": "dft", "settings": {"hybrid": "LC-wPBE"}, "run_in": "LC-ωPBE", "as_run": ["The DFT code calculated the crystal as relaxed in r²SCAN+rVV10, with no atom moved, in LC-ωPBE, which has no exact exchange at short range and 100% at long range, on PBE."], "in_general": "CAM-B3LYP (Yanai et al., 2004) and LC-ωPBE (Vydrov and Scuseria, 2006) lack a crystal's screening. Spin–orbit coupling and zero-point motion are left out. Allowing for those, in our tests CAM-B3LYP's gaps were 1 to 3 eV too wide in semiconductors and main-group oxides, and LC-ωPBE's 4 to 5, reaching 5 and 7 with partly filled d shells. CAM-B3LYP was within about 1 eV in alkali halides and alkaline-earth fluorides. The DFT code gives the levels and the moments. Our own scripts find the band edges, taking levels between the k-mesh's points from a like hybrid of shorter range."}, "notes": ["The DFT code calculated the crystal as relaxed in r²SCAN+rVV10, with no atom moved, in LC-ωPBE, which has no exact exchange at short range and 100% at long range, on PBE."], "values": {"band_gap_by_LC-ωPBE_in_eV": 7.11}, "structure": {"cell": {"a": 7.542, "b": 13.22, "c": 12.11, "beta": 98.49}, "sites": [["Na", "4a", 0, 0.0042, 0], ["Na", "4a", 0.1095, 0.3009, 0.633], ["Cd", "4a", 0.1692, 0.2515, 0.2906], ["Ge", "4a", 0.0483, 0.3599, 0.0106], ["Ge", "4a", 0.3589, 0.0228, 0.7623], ["Se", "4a", 0.0892, 0.0581, 0.2732], ["Se", "4a", 0.1279, 0.4333, 0.8438], ["Se", "4a", 0.3158, 0.3449, 0.1322], ["Se", "4a", 0.3433, 0.1884, 0.8182], ["Se", "4a", 0.3755, 0.2865, 0.4835], ["Se", "4a", 0.3898, 0.0034, 0.0697]], "relaxed_in": "r²SCAN+rVV10", "starting_structure": "a measured one from the Crystallography Open Database"}, "notes_on_the_results": {"notes": ["Band gap (LC-ωPBE): 7.11 eV, direct, at Γ. r²SCAN+rVV10's own gap is 1.91 eV, and direct."]}, "run_times": {"this_calculation": ["LC-ωPBE single point (22 atoms, 18 k-points): 4.3 min on 32 vCPUs (Intel Xeon).", "The DFT code, double-range-separated hybrid single point with band energies (22 atoms, 18 k-points, bands at 4 k-points): 3.6 min on 32 vCPUs (Intel Xeon).", "Together these used 4.2 vCPU-hours."]}}